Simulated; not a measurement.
{"formula": "SrBi2O6", "space_group": "P-31m", "property": "relaxed structure and ground state", "method": {"name": "PBE", "program": "VASP 6.6.1", "in_general": "The crystal is relaxed with density functional theory in VASP, a plane-wave PAW code, using PBE, a GGA functional, with spin. DFT starts from a learned potential's guess (PET-MAD or PET-OMat) where that lies near the starting structure, and from the starting structure too where the guess goes far. A few collinear magnetic orders are tried wherever a moment survives, and the relaxation keeps the starting symmetry unless such an order lowers it. All this is at 0 K, for perfectly ordered crystals, without zero-point energy, spin–orbit coupling, a Hubbard U or long-range dispersion forces. VASP gives the energies, forces and stresses, and our own optimiser moves the atoms and the cell, with the stress corrected for the finite cutoff."}, "structure": {"cell": {"a": 5.642, "c": 5.444}, "sites": [["Sr", "1a", 0, 0, 0], ["Bi", "2d", "1/3", "2/3", 0.5], ["O", "6k", 0.3702, 0, 0.282]], "relaxed_in": "PBE", "starting_structure": "a measured one from the Crystallography Open Database", "before_relaxation": {"space_group": "P-31m", "cell": {"a": 5.541, "c": 5.34}, "sites": [["Sr", "1a", 0, 0, 0], ["Bi", "2d", "1/3", "2/3", 0.5], ["O", "6k", 0.3722, 0, 0.2764]]}}, "values": {"volume_Å3_per_atom": 16.67, "density_g_per_cm3": 6.66, "formation_energy_eV_per_atom": -1.349, "band_gap_eV": 1.15, "least_direct_gap_eV": 1.44, "magnetic_order": "none"}, "measured": ["Measured at an unlisted temperature: a = 5.541 Å and c = 5.340 Å (Kumada et al., Journal of Asian Ceramic Societies 2, 150, 2014; COD 1544910). The relaxed volume is 5.7% larger. In the measured cell, the relaxed fractional coordinates put every atom within 0.04 Å of its measured place."], "notes_on_the_results": {"notes": ["Relaxed SrBi₂O₆: space group P-31m, 9 atoms in the primitive cell, 16.67 Å³ per atom, 6.66 g/cm³", "Neighbours: Sr has 6 O at 2.59 Å [SrO₆ octahedron]. Bi has 6 O at 2.14 Å [BiO₆ octahedron, angles 81 to 95°]. O has 2 Bi at 2.14 Å (99° apart) and 1 Sr at 2.59 Å. The shortest Bi–Bi distance is 3.26 Å.", "Formation energy: −1.349 eV per atom, from fcc Sr (space group Fm-3m), rhombohedral Bi (space group R-3m) and O₂ molecules.", "Magnetism: no moments survive from a start with parallel spins.", "Band gap (PBE): 1.15 eV, indirect, from a point near k = (0.34, 0.33, 0.25) to Γ. The least direct gap is 1.44 eV, at Γ. Here k is in the reciprocal axes of the conventional cell."]}, "run_times": {"this_calculation": ["VASP, PBE single point, 2 runs (9 atoms): 28 s (150 k-points) and 29 s (4×4×4 k-mesh, spin-polarised, light settings) on 16 vCPUs (Intel Xeon).", "The learned potential PET-OMat, finite-difference Hessian to precondition DFT's relaxation (9 atoms): 11 s on 4 vCPUs (AMD EPYC).", "VASP, PBE relaxation (9 atoms, 4×4×4 k-mesh, 3 steps): 75 s on 16 vCPUs (Intel Xeon).", "VASP, PBE single point with band energies (9 atoms, 80 k-points, bands at 81 k-points): 55 s on 16 vCPUs (AMD EPYC).", "Together these used 51 vCPU-minutes."]}}